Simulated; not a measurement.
{"formula": "Cs2SrPu2O7", "space_group": "I4/mmm", "property": "effective masses", "method": {"name": "r²SCAN without spin–orbit coupling or phonons, as the bare bands' conductivity masses, averaged over each edge's carriers at 300 K", "program": "The DFT code and BoltzTraP2 26.3.1"}, "notes": ["A carrier's mass is the harmonic mean over directions.", "The distance to the next band is the least at one k-point, among the states within 0.1 eV of the edge.", "The masses are averaged over magnetic domains.", "The moments are held in their order, which a real crystal may have lost at 300 K. Another order, even of nearly the same energy, can halve or double a heavy mass.", "Values are capped at 50 mₑ. A heavier mass is only rough, and the interpolation's noise can make it far too light.", "In reality an actinide's 5f bands are much changed by spin–orbit coupling and by correlation, which are left out, so the figures for any edge that is made of them are only a rough guide.", "Coordinates of k are in the reciprocal axes of the conventional cell.", "The remaining notes are on the crystal's structure and ground state.", "A partly filled 5f shell has several states in r²SCAN, and a calculation can end in one that is up to 0.1 eV per atom above the lowest, with another gap and another ranking of the magnetic orders.", "r²SCAN puts the filled 5f levels of plutonium too high and the empty ones too low, so the real gap may be much wider than r²SCAN's, as it was by 1.5 to 2 eV in our tests of three dioxides.", "r²SCAN can choose the wrong magnetic order, or give one to a crystal that really has none."], "caution": "Some of these results are doubtful; see the notes after them.", "structure": {"cell": {"a": 4.343, "c": 23.429}, "sites": [["Cs", "4e", 0, 0, 0.1914], ["Sr", "2a", 0, 0, 0], ["Pu", "4e", 0, 0, 0.4103], ["O", "2b", 0, 0, 0.5], ["O", "4e", 0, 0, 0.326], ["O", "8g", 0, 0.5, 0.0791]], "relaxed_in": "r²SCAN", "starting_structure": "a calculated one from the Alexandria database"}, "values": {"electron_mass_mₑ": 8.6, "electron_masses_by_direction_mₑ": {"in the ab plane": 5.7, "along c": "over 50"}, "electron_density_of_states_mass_mₑ": 6.9, "effective_density_of_conduction_states_at_300_K_per_cm3": 4.6e+20, "conduction_bottom_at": "zone-boundary point k = (0.5, 0.5, 0)", "distance_to_the_next_conduction_band_of_its_spin_eV": 0.16, "hole_mass_mₑ": 6.1, "hole_masses_by_direction_mₑ": {"in the ab plane": 4.1, "along c": "over 50"}, "hole_density_of_states_mass_mₑ": 12, "effective_density_of_valence_states_at_300_K_per_cm3": 1e+21, "valence_top_at": "Γ", "distance_to_the_next_valence_band_of_its_spin_eV": 0.12}, "ground_state": {"method": "r²SCAN", "program": "dft", "energy_above_hull_meV_per_atom": 24, "magnetic_order": "antiferromagnetic"}, "notes_on_the_results": {"notes": ["Electrons, whose edge lies at the zone-boundary point k = (0.5, 0.5, 0): 5.74 mₑ in the ab plane and 14000 along c, with a harmonic mean of 8.60. Their density-of-states mass, with all bands and valleys, is 6.94 mₑ. At the edge's own wavevector, the next band of its spin lies 0.19 eV higher. Among the states within 0.1 eV of the edge, that vertical distance falls to about 0.16 eV.", "Holes, whose edge lies at Γ: 4.07 mₑ in the ab plane and 6500 along c, with a harmonic mean of 6.11. Their density-of-states mass, with all bands and valleys, is 12.0 mₑ. At the edge's own wavevector, the next band of its spin lies 0.17 eV lower. Among the states within 0.1 eV of the edge, that vertical distance falls to about 0.12 eV.", "The gap of these bands, 0.94 eV, is well under HSE06's, 2.43, so their edges may be other states than the real ones, or have other shapes.", "The remaining notes are on the crystal's structure and ground state.", "The ground state's moments on plutonium are the spins alone, without the orbital moments that spin–orbit coupling brings. The real moments on plutonium, and their order, may be quite different, or they may vanish.", "A distortion to a lower symmetry strains the crystal by up to 0.2% and shifts atoms by up to 0.03 Å, which is averaged out in the structure that is given."], "on_the_method": {"known_error": "We have no test on magnets or on bands as narrow as its electrons' and holes', whose masses depend strongly on the functional, and whose real carriers often hop as small polarons."}}, "run_times": {"this_property": ["r²SCAN single point with band energies, 6 runs (12 atoms, 200 k-points, spin-polarised): from 3.9 min (bands at 2 k-points) to 7.0 min (bands at 291 k-points) on 16 vCPUs (Intel Xeon), summing to 33 min.", "BoltzTraP2, band interpolation and Boltzmann transport (12 atoms, 12 bands, 510 irreducible k-points): 6 s on 4 vCPUs (AMD EPYC).", "Together these used 8.8 vCPU-hours."]}}